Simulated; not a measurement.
{"formula": "VFeCoRu", "space_group": "Pmmm", "property": "Mössbauer parameters", "of": {"nucleus": "99Ru"}, "method": {"name": "r²SCAN", "program": "dft", "known_error": "In our tests its isomer shifts missed 11 measured ones by 0.06 mm/s on average, of a range of 1.9."}, "notes": ["The parameters are for atoms at rest. Velocities are for the γ ray of 89.4 keV. The coupling is eQVzz, for the excited level's tabulated quadrupole moment Q of +231 mb (Stone, IAEA, INDC(NDS)-0833, 2021).", "The hyperfine field rests on the calculated magnetic order, leaves out its orbital and dipolar parts, which can be as large, and isn't given as a value. In our tests on two oxides, with parallel spins, it was 0.9 and 2.9 times the measured one.", "The isomer shift is against Ru metal, from the density at the nucleus by a straight line that is fitted to the measured shifts of 11 sites. Four of those are complex ions, which we calculated in salts of our own choice. We haven't compared this nucleus's calculated couplings with measured ones.", "The gradients are those of the magnetic state, whose order, uneven filling of the orbitals or slight distortion can give a site a gradient or an asymmetry that the structure's symmetry forbids.", "Where the asymmetry is near 1, the signs and Vzz's axis say little.", "The remaining notes are on the crystal's structure and ground state.", "r²SCAN puts the magnetic metals Cr, Fe and Co too low in energy beside many of their compounds, so one that has been made can seem unstable, most of all where that element is among its competing phases.", "r²SCAN can give a metal moments that are too large, or that the real one lacks, and can choose the wrong order."], "caution": "The crystal's structure or ground state is in some doubt; see the notes after the results.", "values": {"sites": {"Ru": {"isomer_shift_mm_per_s": 0.07, "quadrupole_coupling_mm_per_s": -0.41, "Vzz_1e21_V_per_m2": -5.3, "asymmetry": 0.91, "Vzz_axis": "along c", "contact_hyperfine_field_T": null}}}, "structure": {"cell": {"a": 2.96, "b": 4.02, "c": 4.226}, "sites": [["V", "1a", 0, 0, 0], ["Fe", "1g", 0, 0.5, 0.5], ["Co", "1d", 0.5, 0, 0.5], ["Ru", "1f", 0.5, 0.5, 0]], "relaxed_in": "r²SCAN", "starting_structure": "a calculated one from the Alexandria database"}, "ground_state": {"method": "r²SCAN", "program": "dft", "energy_above_hull_meV_per_atom": 137, "magnetic_order": "ferromagnetic"}, "notes_on_the_results": {"notes": ["At Ru the calculation gives a contact hyperfine field of −33.7 T, counted as positive along the crystal's net spin moment.", "By Löwdin's projections, Ru's d orbitals hold 7.47 electrons, and dxy + dx²−y² − (dxz + dyz)/2 − dz² is −0.07, with z along the axis of Vzz. These counts move charge from anions to cations, so they compare only between sites with like neighbours, and to about 0.03 electron. A positive imbalance makes Vzz more positive, but uneven p orbitals, which aren't counted, often outweigh it.", "The remaining notes are on the crystal's structure and ground state.", "The crystal's relaxation moved far from the starting structure."]}, "run_times": {"this_property": ["r²SCAN single point with electric field gradients, 2 runs (4 atoms, spin-polarised): 86 s (7,800 k-points) and 1.9 min (19,440 k-points) on 16 vCPUs.", "r²SCAN single point (4 atoms, 4,224 k-points, spin-polarised): 98 s on 16 vCPUs (Intel Xeon).", "Together these used 80 vCPU-minutes."]}}